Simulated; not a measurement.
{"formula": "SrCr3O(PO4)3", "space_group": "P2_1/m", "property": "electric field gradients and quadrupole couplings", "method": {"name": "r²SCAN+U (U = 1 eV on Cr)", "program": "dft", "known_error": "In our tests on 74 crystals, none a known magnet or with a U, 83 quadrupole couplings lay typically 10% from the measured ones, but small ones can be far off, and in four salts with nearly degenerate d orbitals Fe's Mössbauer splittings were mostly 1.6 to 3 times too large."}, "notes": ["The gradients are for atoms at rest. Vzz is the tensor's principal value of largest size. A coupling is the size of eQVzz/h, for the isotope's tabulated quadrupole moment Q (Stone, IAEA, INDC(NDS)-0833, 2021). A site's number counts its element's sites in the structure's order.", "The remaining notes are on the crystal's structure and ground state.", "In our tests on oxides, the gap in r²SCAN with a U missed measured ones by 0.5 eV on average, and was about as often too wide as too narrow.", "r²SCAN+U can choose the wrong magnetic order, or give one to a crystal that really has none."], "caution": "Some of these results are doubtful; see the notes after them.", "values": {"sites": {"Sr": {"Vzz_1e21_V_per_m2": 4.82, "asymmetry": 0.93, "isotope": "87Sr", "quadrupole_coupling_size_MHz": 35.6, "highest_NQR_line_MHz": 5.49}, "Cr1": {"Vzz_1e21_V_per_m2": 6.53, "asymmetry": 0.63, "isotope": "53Cr", "quadrupole_coupling_size_MHz": 23.7, "highest_NQR_line_MHz": 12.6}, "Cr2": {"Vzz_1e21_V_per_m2": -1.08, "asymmetry": 0.71, "isotope": "53Cr", "quadrupole_coupling_size_MHz": 3.91, "highest_NQR_line_MHz": 2.11}, "Cr3": {"Vzz_1e21_V_per_m2": 7.28, "asymmetry": 0.45, "isotope": "53Cr", "quadrupole_coupling_size_MHz": 26.4, "highest_NQR_line_MHz": 13.6}, "P1": {"Vzz_1e21_V_per_m2": -1.39, "asymmetry": 0.16}, "P2": {"Vzz_1e21_V_per_m2": 2.97, "asymmetry": 0.58}, "P3": {"Vzz_1e21_V_per_m2": 1.8, "asymmetry": 0.46}, "O1": {"Vzz_1e21_V_per_m2": 10.6, "asymmetry": 0.47, "Vzz_axis": "at 18° to its shortest bond (to P)", "isotope": "17O", "quadrupole_coupling_size_MHz": 6.53, "highest_NQR_line_MHz": 1.88}, "O2": {"Vzz_1e21_V_per_m2": -8.53, "asymmetry": 0.14, "Vzz_axis": "at 79° to its shortest bond (to Cr)", "isotope": "17O", "quadrupole_coupling_size_MHz": 5.28, "highest_NQR_line_MHz": 1.58}, "O3": {"Vzz_1e21_V_per_m2": 9.66, "asymmetry": 0.56, "Vzz_axis": "towards a neighbouring P", "isotope": "17O", "quadrupole_coupling_size_MHz": 5.98, "highest_NQR_line_MHz": 1.7}, "O4": {"Vzz_1e21_V_per_m2": 7.95, "asymmetry": 0.74, "Vzz_axis": "at 15° to its shortest bond (to P)", "isotope": "17O", "quadrupole_coupling_size_MHz": 4.92, "highest_NQR_line_MHz": 1.36}, "O5": {"Vzz_1e21_V_per_m2": 8.59, "asymmetry": 0.73, "Vzz_axis": "towards a neighbouring P", "isotope": "17O", "quadrupole_coupling_size_MHz": 5.32, "highest_NQR_line_MHz": 1.47}, "O6": {"Vzz_1e21_V_per_m2": 10.7, "asymmetry": 0.16, "Vzz_axis": "towards a neighbouring P", "isotope": "17O", "quadrupole_coupling_size_MHz": 6.63, "highest_NQR_line_MHz": 1.98}, "O7": {"Vzz_1e21_V_per_m2": 8.27, "asymmetry": 0.93, "Vzz_axis": "towards a neighbouring P", "isotope": "17O", "quadrupole_coupling_size_MHz": 5.12, "highest_NQR_line_MHz": 1.37}, "O8": {"Vzz_1e21_V_per_m2": 9.33, "asymmetry": 0.48, "Vzz_axis": "towards a neighbouring P", "isotope": "17O", "quadrupole_coupling_size_MHz": 5.78, "highest_NQR_line_MHz": 1.66}, "O9": {"Vzz_1e21_V_per_m2": 9.41, "asymmetry": 0.35, "Vzz_axis": "towards a neighbouring P", "isotope": "17O", "quadrupole_coupling_size_MHz": 5.83, "highest_NQR_line_MHz": 1.71}, "O10": {"Vzz_1e21_V_per_m2": 9.74, "asymmetry": 0.43, "Vzz_axis": "towards a neighbouring P", "isotope": "17O", "quadrupole_coupling_size_MHz": 6.03, "highest_NQR_line_MHz": 1.75}}}, "structure": {"cell": {"a": 7.435, "b": 6.323, "c": 10.377, "beta": 100.77}, "sites": [["Sr", "2e", 0.321, 0.25, 0.795], ["Cr", "2a", 0, 0, 0], ["Cr", "2e", 0.3584, 0.25, 0.1977], ["Cr", "2e", 0.7736, 0.25, 0.4425], ["P", "2e", 0.207, 0.25, 0.4759], ["P", "2e", 0.6868, 0.25, 0.1125], ["P", "2e", 0.7456, 0.25, 0.7648], ["O", "2e", 0.0091, 0.25, 0.4], ["O", "2e", 0.1211, 0.25, 0.0957], ["O", "2e", 0.3396, 0.25, 0.3815], ["O", "2e", 0.4885, 0.25, 0.038], ["O", "2e", 0.6503, 0.25, 0.2566], ["O", "2e", 0.8061, 0.25, 0.633], ["O", "2e", 0.9244, 0.25, 0.8735], ["O", "4f", 0.2085, 0.5507, 0.9105], ["O", "4f", 0.2454, 0.0589, 0.5706], ["O", "4f", 0.3724, 0.5609, 0.2114]], "relaxed_in": "r²SCAN+U (U = 1 eV on Cr)", "starting_structure": "a guess, made by putting other elements into a known structure and scaling its cell"}, "ground_state": {"method": "r²SCAN+U", "program": "dft", "energy_above_hull_meV_per_atom": 15, "magnetic_order": "ferrimagnetic", "kind_of_order_is_decided_in_this_method": false}, "notes_on_the_results": {"notes": ["By Löwdin's projections, O1's p orbital along the axis of Vzz holds 1.52 electrons, and the two across it 1.78 each on average; O10's p orbital along the axis of Vzz holds 1.55 electrons, and the two across it 1.78 each on average; O6's p orbital along the axis of Vzz holds 1.54 electrons, and the two across it 1.80 each on average. These counts move charge from anions to cations, so they compare only between sites with like neighbours, and to about 0.03 electron. In our tests such counts followed large changes of a gradient, but not always those of about 10%.", "The gradients are those of the magnetic state, whose order, uneven filling of the orbitals or slight distortion can give a site a gradient or an asymmetry that the structure's symmetry forbids. Where it makes a site's atoms differ, the largest is given. Vzz runs from −8.53 to −7.42 at O2 and from −1.08 to −0.96 at Cr2. An NQR line leaves out the hyperfine field of that order, which would split it.", "Where the asymmetry is near 1, Vzz's sign and axis say little.", "The remaining notes are on the crystal's structure and ground state.", "The magnetic order is undecided, since the lowest states are too close to rank with confidence.", "The gap depends on the order: in r²SCAN+U and on the same k-points, another state, with opposed spins and no net moment, has a gap that is 0.52 eV wider."]}, "run_times": {"this_property": ["r²SCAN+U single point with electric field gradients (40 atoms, 96 k-points, spin-polarised): 2.6 min on 16 vCPUs (AMD EPYC).", "r²SCAN+U single point (40 atoms, 96 k-points, spin-polarised): 2.8 min on 16 vCPUs (AMD EPYC).", "Together these used 86 vCPU-minutes."]}}